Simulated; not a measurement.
{"formula": "Cu2CdGeSe2S2", "space_group": "Fmm2", "property": "self-trapping of a carrier as a small polaron", "of": {"carrier": "hole"}, "method": {"name": "r²SCAN supercell at one k-point, searched from several distortions in PBEsol, with the carrier's self-interaction avoided by taking its energy from an orbital of the distorted, neutral cell and its forces from a run with a twentieth of it", "program": "VASP 6.6.1, with our DFT code for the permittivities", "known_error": "In 34 cases in oxides and halides, of which only three were free holes, it agreed with measurement on whether a carrier traps itself."}, "notes": ["A starting distortion around a single atom was calculated for Cu, Se and S, and for no other element.", "Only a few of the crystal's bonds and sites were distorted, so a trap elsewhere isn't ruled out.", "The remaining notes are on the crystal's structure and ground state.", "r²SCAN puts Cu's and Ag's filled d levels too high, so such a compound's gap is typically 0.6 to 1.1 eV too narrow, and can close."], "values": {"trapping_energy_eV": 0.0}, "structure": {"cell": {"a": 7.944, "b": 7.976, "c": 10.792}, "sites": [["Cu", "8b", 0.25, 0.25, 0], ["Cd", "4a", 0, 0, 0.228], ["Ge", "4a", 0, 0, 0.7329], ["Se", "8c", 0, 0.2324, 0.8714], ["S", "8d", 0.2248, 0, 0.6024]], "relaxed_in": "r²SCAN", "starting_structure": "a calculated one from the Open Quantum Materials Database"}, "ground_state": {"method": "r²SCAN", "program": "our DFT code", "energy_above_hull_meV_per_atom": 16, "magnetic_order": "none"}, "notes_on_the_results": {"notes": ["The supercell has 48 atoms, and its images lie 10.4 Å apart. In that cell, at one mean-value k-point, away from Γ, VASP relaxed six starting distortions with PBEsol, in which none bound the hole, and then the likeliest of them with r²SCAN. In r²SCAN, at that k-point, the undistorted cell's highest filled orbital is 62% on Cu, 22% on Se and 13% on S, counting only what lies within spheres about the atoms.", "No self-trapped hole was found. From the likeliest starting structure it spread too far to count as localised in both functionals, even when the forces that it exerts on the atoms were artificially increased. So the trapping energy is given as 0. A large polaron, wider than the cell, isn't ruled out."]}, "run_times": {"this_property": ["Our DFT code, r²SCAN single point (8 atoms, 4×4×4 k-mesh): 10 s on 4 vCPUs (Intel Xeon).", "Our DFT code, r²SCAN DFPT permittivity and Born charges with their ground state (8 atoms, 4×4×4 k-mesh): 14 min on 4 vCPUs (Intel Xeon).", "Our DFT code, r²SCAN DFPT Γ-point phonons with their ground state (8 atoms, 4×4×4 k-mesh): 67 s on 16 vCPUs (Intel Xeon)."]}}